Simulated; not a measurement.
{"formula": "SrMnF6", "space_group": "R-3m", "property": "magnetocrystalline anisotropy and orbital moments", "method": {"name": "r²SCAN with spin–orbit coupling, in the projected form, by second variation", "program": "dft", "known_error": "On insulators with first-row d³ or high-spin d⁵ ions in our tests, it missed the measured anisotropy by up to 0.35 meV per magnetic atom. On eight of those in the DFT code, second variation missed by up to 0.13 meV, which was half of that crystal's measured value, and gave the wrong sign for one with a tiny anisotropy. r²SCAN has no unique form for spins that can tilt. On 60 random magnets with small cells, in the DFT code but with older PAW data and coarser k-meshes, the spin–orbit part in its multicollinear form, which we trust less, differed from the projected form's by a median of 21%, and had the other sign for 6. In the projected form, second variation came within 10% of self-consistent runs for 56 of the 58 of those that had both."}, "notes": ["These values belong to the calculated collinear order, which may well not be the real one, and another order would have others.", "The anisotropy is for 0 K, and includes the dipolar energy. We haven't tested the orbital moments against measurements.", "The remaining notes are on the crystal's structure and ground state.", "In our tests on five chlorides and bromides, the gap in r²SCAN with a U was up to 1.5 eV too narrow. We have tested no fluoride, whose gap may be several eV too narrow.", "r²SCAN+U can choose the wrong magnetic order, or give one to a crystal that really has none."], "caution": "Some of these results are doubtful; see the notes after them.", "structure": {"cell": {"a": 7.117, "c": 6.775}, "sites": [["Sr", "3a", 0, 0, 0], ["Mn", "3b", 0, 0, 0.5], ["F", "18h", 0.1168, 0.8832, 0.6614]], "relaxed_in": "r²SCAN+U (U = 1.7 eV on Mn)", "starting_structure": "a calculated one from the Materials Cloud three-dimensional crystals database, as copied in the data set Massive Atomic Diversity"}, "values": {"anisotropy_constant_MJ_per_m3": -0.084, "anisotropy_energy_meV_per_magnetic_atom": -0.052, "easy_plane_at_right_angles_to": "c", "direction_is_clear_of_the_known_error": false, "field_that_turns_it_out_of_the_plane_T": 0.6, "spin_magnetisation_T": 0.35, "orbital_moments_μB": {"spins along c": {"Mn": -0.015}, "spins along a": {"Mn": -0.016}}}, "ground_state": {"method": "r²SCAN+U", "program": "dft", "energy_above_hull_meV_per_atom": 0, "magnetic_order": "ferromagnetic", "kind_of_order_is_decided_in_this_method": false}, "notes_on_the_results": {"notes": ["Spin–orbit coupling is added to the collinear state by second variation. In r²SCAN the spin moments within atomic spheres are Mn 2.43, F 0.03 μB. This calculation leaves out the U, so its moments and gap differ from the ground state's. Without spin–orbit coupling, and on a rough k-mesh, the gap is about 3.4 eV.", "The spins come out lying in the plane at right angles to c. Along c they cost 0.052 meV per magnetic atom more, so K = −0.084 MJ/m³. In our tests on insulators semilocal functionals have missed by as much as this K, so which direction is easiest is in some doubt.", "In meV per magnetic atom, the energy along a less that along c is made of −0.051 from spin–orbit coupling in second variation and −0.001 from the dipolar fields between the atoms (without a sample's shape). Half the change in each element's spin–orbit energy is Sr −0.001, Mn −0.048, F −0.002. That splits what two elements cause together equally between them, and would add up to the first part if second order were exact.", "Orbital moments are means over a site's atoms, projected on orthogonalised (Löwdin) atomic orbitals, in second variation, and positive where parallel to the atom's spin.", "As a magnet it has no easy axis, and so no magnetic hardness.", "The dipolar part is summed over the spin density of the run without spin–orbit coupling. It leaves out each atom's field on itself, taking an atom to be all the points that lie nearest to it. With touching spheres as the atoms, it would be −0.004 meV per magnetic atom, in place of −0.001.", "In its projected form, r²SCAN sees the spin density only along the direction that is being tested, so a tilt of the spins away from that direction has no exchange field.", "The finest k-mesh has 1,000 points, with a smearing of 0.05 eV. The directions are compared by their free energies at that smearing. The PAW data and the cutoff, of 627 eV, are the defaults of the DFT code.", "The remaining notes are on the crystal's structure and ground state.", "The magnetic order is undecided, since the lowest states are too close to rank with confidence.", "The gap depends on the order: in r²SCAN+U and on the same k-points, another state, with opposed spins and no net moment, has a gap that is 0.09 eV wider."]}, "run_times": {"this_property": ["r²SCAN single point (8 atoms, 5×5×5 k-mesh, spin-polarised): 5 s on 4 vCPUs (Intel Xeon).", "NumPy and SciPy, dipolar sum over the spin density: 3 s on 4 vCPUs (Intel Xeon).", "r²SCAN single point with force-theorem magnetic anisotropy, continued from the converged state (8 atoms, 5×5×5 k-mesh, 10×10×10 k-mesh for the non-self-consistent bands, spin-polarised): 39 s on 4 vCPUs (Intel Xeon).", "Together these used 3.1 vCPU-minutes."]}}